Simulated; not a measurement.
{"formula": "Ca2MnF6", "space_group": "P4_2/mnm", "property": "infrared spectrum", "method": {"name": "r²SCAN+U (U = 1.7 eV on Mn), from the harmonic vibrations at Γ and the Born charges, with those charges from Berry phases, and with the electronic permittivity in HSE06", "program": "dft", "known_error": "In our tests of r²SCAN on 200 measured infrared and Raman lines of 41 crystals, half of the frequencies were within 1.6% and nine in ten within 7%, soft ones worst, but no intensity was compared with a measurement; none of those tests was on a magnet."}, "notes": ["In our tests HSE06's electronic permittivity was 5% below the measured one in MnO, and 7 to 25% below PBEsol+U's in four oxides.", "By symmetry, the optical modes are 4A1g + 2B1g + 4B2g + 6Eg, seen in Raman spectra alone; 4A2u + 8Eu, seen in infrared spectra alone; and A1u + 2A2g + 5B1u + B2u, seen in neither.", "Only a few kinds of bond are examined in naming a mode's motion, so it may also stretch others.", "The lines are at their harmonic, transverse frequencies. Stability away from Γ wasn't calculated. Intensities are areas, averaged over directions and for a mole of the formula as it's written. A relative one has the largest as 100, and is null where symmetry forbids the line. Brackets give the direction of the field that is absorbed. Only the main shares of the kinetic energy are given.", "The remaining notes are on the crystal's structure and ground state.", "In our tests on five chlorides and bromides, the gap in r²SCAN with a U was up to 1.5 eV too narrow. We have tested no fluoride, whose gap may be several eV too narrow.", "r²SCAN+U can choose the wrong magnetic order, or give one to a crystal that really has none."], "caution": "The crystal's structure or ground state is in some doubt; see the notes after the results.", "values": {"infrared_active_lines": 12, "strongest_line_cm-1": 358, "its_intensity_km_per_mol": 1001, "total_intensity_km_per_mol": 2417, "highest_polar_longitudinal_frequency_cm-1": 504, "lines": [{"frequency_cm-1": 40, "symmetry": "B1g", "relative_intensity": null, "raman_active": true, "kinetic_energy": "F 100%", "motion": "turns MnF₆ groups"}, {"frequency_cm-1": 80, "symmetry": "Eg", "relative_intensity": null, "raman_active": true, "kinetic_energy": "Ca 65%, F 35%"}, {"frequency_cm-1": 94, "symmetry": "Eu (⊥ c)", "relative_intensity": 0, "raman_active": false, "kinetic_energy": "Mn 52%, F 31%, Ca 17%", "motion": "shifts MnF₆ groups"}, {"frequency_cm-1": 98, "symmetry": "A2g", "relative_intensity": null, "raman_active": false, "kinetic_energy": "F 100%", "motion": "turns MnF₆ groups"}, {"frequency_cm-1": 103, "symmetry": "A1u", "relative_intensity": null, "raman_active": false, "kinetic_energy": "F 100%", "motion": "bends MnF₆ groups"}, {"frequency_cm-1": 119, "symmetry": "Eg", "relative_intensity": null, "raman_active": true, "kinetic_energy": "F 89%"}, {"frequency_cm-1": 124, "symmetry": "B1u", "relative_intensity": null, "raman_active": false, "kinetic_energy": "Ca 39%, F 34%, Mn 27%"}, {"frequency_cm-1": 129, "symmetry": "Eu (⊥ c)", "relative_intensity": 10, "raman_active": false, "kinetic_energy": "F 80%, Ca 17%", "motion": "bends MnF₆ groups"}, {"frequency_cm-1": 148, "symmetry": "Eu (⊥ c)", "relative_intensity": 26, "raman_active": false, "kinetic_energy": "F 79%", "motion": "bends MnF₆ groups"}, {"frequency_cm-1": 168, "symmetry": "B2u", "relative_intensity": null, "raman_active": false, "kinetic_energy": "F 100%", "motion": "bends MnF₆ groups"}, {"frequency_cm-1": 188, "symmetry": "B1g", "relative_intensity": null, "raman_active": true, "kinetic_energy": "F 100%", "motion": "bends MnF₆ groups"}, {"frequency_cm-1": 195, "symmetry": "B1u", "relative_intensity": null, "raman_active": false, "kinetic_energy": "Mn 42%, F 40%, Ca 18%", "motion": "shifts MnF₆ groups"}, {"frequency_cm-1": 209, "symmetry": "Eu (⊥ c)", "relative_intensity": 0, "raman_active": false, "kinetic_energy": "Mn 56%, Ca 23%, F 22%"}, {"frequency_cm-1": 212, "symmetry": "A2g", "relative_intensity": null, "raman_active": false, "kinetic_energy": "F 100%", "motion": "bends MnF₆ groups"}, {"frequency_cm-1": 215, "symmetry": "Eg", "relative_intensity": null, "raman_active": true, "kinetic_energy": "Ca 57%, F 43%"}, {"frequency_cm-1": 217, "symmetry": "B2g", "relative_intensity": null, "raman_active": true, "kinetic_energy": "Ca 53%, F 47%"}, {"frequency_cm-1": 252, "symmetry": "A2u (∥ c)", "relative_intensity": 3, "raman_active": false, "kinetic_energy": "Mn 65%, F 18%, Ca 17%", "motion": "bends MnF₆ groups"}, {"frequency_cm-1": 254, "symmetry": "Eg", "relative_intensity": null, "raman_active": true, "kinetic_energy": "F 94%"}, {"frequency_cm-1": 264, "symmetry": "A1g", "relative_intensity": null, "raman_active": true, "kinetic_energy": "F 50%, Ca 50%"}, {"frequency_cm-1": 273, "symmetry": "Eu (⊥ c)", "relative_intensity": 0, "raman_active": false, "kinetic_energy": "Ca 44%, Mn 36%, F 20%"}, {"frequency_cm-1": 292, "symmetry": "Eu (⊥ c)", "relative_intensity": 0, "raman_active": false, "kinetic_energy": "F 73%, Ca 21%"}, {"frequency_cm-1": 294, "symmetry": "Eg", "relative_intensity": null, "raman_active": true, "kinetic_energy": "F 70%, Ca 30%"}, {"frequency_cm-1": 306, "symmetry": "A2u (∥ c)", "relative_intensity": 75, "raman_active": false, "kinetic_energy": "F 61%, Ca 30%"}, {"frequency_cm-1": 321, "symmetry": "A2u (∥ c)", "relative_intensity": 11, "raman_active": false, "kinetic_energy": "F 78%, Ca 19%", "motion": "bends MnF₆ groups"}, {"frequency_cm-1": 322, "symmetry": "A1g", "relative_intensity": null, "raman_active": true, "kinetic_energy": "F 61%, Ca 39%", "motion": "stretches Mn–F antisymmetrically"}, {"frequency_cm-1": 325, "symmetry": "B2g", "relative_intensity": null, "raman_active": true, "kinetic_energy": "F 100%", "motion": "stretches Mn–F antisymmetrically"}, {"frequency_cm-1": 325, "symmetry": "B1u", "relative_intensity": null, "raman_active": false, "kinetic_energy": "F 66%, Ca 25%"}, {"frequency_cm-1": 347, "symmetry": "Eu (⊥ c)", "relative_intensity": 15, "raman_active": false, "kinetic_energy": "F 79%", "motion": "stretches Mn–F antisymmetrically"}, {"frequency_cm-1": 354, "symmetry": "Eg", "relative_intensity": null, "raman_active": true, "kinetic_energy": "F 68%, Ca 32%"}, {"frequency_cm-1": 355, "symmetry": "A1g", "relative_intensity": null, "raman_active": true, "kinetic_energy": "F 93%", "motion": "bends MnF₆ groups"}, {"frequency_cm-1": 358, "symmetry": "Eu (⊥ c)", "relative_intensity": 100, "raman_active": false, "kinetic_energy": "F 71%, Ca 27%"}, {"frequency_cm-1": 365, "symmetry": "B1u", "relative_intensity": null, "raman_active": false, "kinetic_energy": "F 97%", "motion": "bends MnF₆ groups"}, {"frequency_cm-1": 420, "symmetry": "A2u (∥ c)", "relative_intensity": 0, "raman_active": false, "kinetic_energy": "F 96%", "motion": "bends MnF₆ groups"}, {"frequency_cm-1": 432, "symmetry": "A1g", "relative_intensity": null, "raman_active": true, "kinetic_energy": "F 96%", "motion": "stretches Mn–F symmetrically"}, {"frequency_cm-1": 448, "symmetry": "B1u", "relative_intensity": null, "raman_active": false, "kinetic_energy": "F 63%, Mn 20%, Ca 17%"}, {"frequency_cm-1": 449, "symmetry": "B2g", "relative_intensity": null, "raman_active": true, "kinetic_energy": "F 94%", "motion": "bends MnF₆ groups"}, {"frequency_cm-1": 470, "symmetry": "B2g", "relative_intensity": null, "raman_active": true, "kinetic_energy": "F 59%, Ca 41%"}]}, "structure": {"cell": {"a": 5.075, "c": 10.419}, "sites": [["Ca", "4e", 0, 0, 0.3339], ["Mn", "2a", 0, 0, 0], ["F", "4f", 0.2961, 0.2961, 0], ["F", "8j", 0.3113, 0.3113, 0.3405]], "relaxed_in": "r²SCAN+U (U = 1.7 eV on Mn)", "starting_structure": "a calculated one from the Alexandria database"}, "ground_state": {"method": "r²SCAN+U", "program": "dft", "energy_above_hull_meV_per_atom": 60, "magnetic_order": "ferromagnetic", "kind_of_order_is_decided_in_this_method": false}, "notes_on_the_results": {"notes": ["The Born charges, as means over directions and each element's atoms, are 2.34 for Ca, 2.28 for Mn and −1.16 for F. A line's dipole needn't follow from the mean Born charges, since their principal values run from −1.55 to −0.74 for F.", "The remaining notes are on the crystal's structure and ground state.", "The magnetic order is undecided, since the lowest states are too close to rank with confidence.", "The gap depends on the order: in r²SCAN+U and on the same k-points, another state, with opposed spins and no net moment, has a gap that is 0.24 eV wider."]}, "run_times": {"this_property": ["r²SCAN+U finite-difference Γ-point phonons with their ground state (18 atoms, 75 k-points, spin-polarised): 2.7 min on 16 vCPUs (Intel Xeon).", "r²SCAN+U single point with Berry-phase polarisation, 6 runs (18 atoms, 75 k-points, spin-polarised): 21 to 54 s each on 4 vCPUs (Intel Xeon), summing to 4.8 min.", "r²SCAN+U single point with Berry-phase polarisation, 7 runs (18 atoms, 75 k-points, spin-polarised): 11 to 31 s each on 16 vCPUs, summing to 1.7 min.", "HSE06 single point (18 atoms, 8 k-points, spin-polarised): 14 s on 16 vCPUs (Intel Xeon).", "HSE06 DFPT permittivity and Born charges with their ground state (18 atoms, 8 k-points, further k-points of its own for the field's response, spin-polarised): 1.9 min on 16 vCPUs (AMD EPYC).", "Together these used 2.1 vCPU-hours."]}}